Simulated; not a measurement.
{"formula": "TeSe2", "space_group": "R-3m", "property": "one free layer's structure and bands, and the energy to peel it off the crystal", "method": {"name": "r²SCAN+rVV10, with HSE06 for the gap that is marked so", "program": "dft", "known_error": "In our tests its exfoliation energies lay within the wide scatter of measurements for three crystals and 35% under the one measurement for a fourth, the gaps of 11 monolayers were on average a fifth narrower than tunnelling spectra give on a substrate (which itself narrows them), and the ionisation energies of three dichalcogenides were within 0.15 eV of the usual values on a substrate, so that with the narrow gaps their affinities came out 0.4 to 0.6 eV too large, while wide-gap BN's ionisation energy was 1.5 eV too small. Those tests were all without HSE06."}, "notes": ["The layer's other figures leave out spin–orbit coupling.", "The shortest contact between the crystal's layers is Se–Se.", "The layer was relaxed with about 14 Å of vacuum between its images, keeping its symmetry, and wasn't tested for distortions or unstable vibrations. Its cell is converged to about 0.3% by its stress, with any steps made between relaxations in fixed cells.", "The space group and the ground state are the bulk crystal's, as are the sizes of the errors in the later notes, though their warnings about the method hold for the layer too.", "The remaining notes are on the crystal's structure and ground state.", "The ground state's two gaps alone don't show whether spin–orbit coupling has inverted the bands.", "With spin–orbit coupling a gap in r²SCAN+rVV10 is usually too narrow, unless the bands are inverted, so it needn't be nearer the real one than the gap without."], "caution": "Some of these results are doubtful; see the notes after them.", "values": {"exfoliation_energy_meV_per_Å2": 19.0, "exfoliation_energy_meV_per_atom": 85, "exfoliation_energy_from_a_better_stacking_meV_per_Å2": 20.6, "layer_band_gap_eV": 0.67, "layer_gap_is_direct": false, "layer_least_direct_gap_eV": 1.22, "layer_valence_top_at": "a point 0.3 of the way from Γ to K", "layer_conduction_bottom_at": "Γ", "layer_band_gap_hse06_eV": 0.9, "layer_band_gap_with_spin_orbit_eV": 0.54, "layer_ionisation_energy_eV": 5.73, "layer_electron_affinity_eV": 5.06, "layer_magnetic_order": "none", "layer_thickness_between_outermost_nuclei_Å": 3.32, "layer_strain_when_freed_percent": -0.2, "layer_spacing_in_the_crystal_Å": 6.26, "shortest_contact_between_layers_Å": 3.71}, "structure": {"free_layer": {"layer_group_in_its_standard_setting": "p-3m1", "cell": {"a": 3.93, "b": 3.93, "gamma": 120.0}, "columns": ["element", "x", "y", "height_Å"], "atoms": [["Te", 0.0, 0.0, 0.0], ["Se", 0.6667, 0.3333, -1.659], ["Se", 0.3333, 0.6667, 1.659]], "relaxed_in": "r²SCAN+rVV10"}, "bulk_crystal": {"cell": {"a": 3.937, "c": 18.792}, "sites": [["Te", "3a", 0, 0, 0], ["Se", "6c", 0, 0, 0.2448]], "relaxed_in": "r²SCAN+rVV10", "starting_structure": "a calculated one from the Open Quantum Materials Database"}}, "ground_state": {"method": "r²SCAN+rVV10", "program": "dft", "energy_above_hull_meV_per_atom": 19, "magnetic_order": "none"}, "notes_on_the_results": {"notes": ["By an estimate from runs of rigid layers, the crystal would gain 1.6 meV/Å² by sliding its layers to another stacking.", "Where the edges lie is less sure than the gap, since other valleys may come close.", "In HSE06, by the DFT code, at the same positions and without spin–orbit coupling, the layer's gap is 0.90 eV, indirect by 0.59 eV. The crystal's gap in HSE06 is 0.41 eV.", "In the DFT code's r²SCAN+rVV10, the layer's gap is 0.54 eV with spin–orbit coupling and 0.67 eV without.", "The remaining notes are on the crystal's structure and ground state.", "The crystal's relaxation began in space group C2/m with 3 atoms in the primitive cell, and ended within 0.03 Å of the higher symmetry of space group R-3m.", "The crystal lies 19 meV per atom above another structure of this formula, one from the Materials Project in space group C2, whose strongest bonds, judged by their lengths, form chains.", "In r²SCAN+rVV10, a gap as narrow as this crystal's is often half the real one, or less."]}, "run_times": {"this_property": ["r²SCAN+rVV10 single point, 8 runs (3 atoms): from 6 s (64 k-points, cell with vacuum) to 11 s (384 k-points) on 4 vCPUs (AMD EPYC), summing to 60 s.", "r²SCAN+rVV10 relaxation in a fixed cell, 3 runs (3 atoms, 64 k-points, cell with vacuum, 4 steps): 6 to 8 s each on 4 vCPUs (AMD EPYC), summing to 20 s.", "r²SCAN+rVV10 single point with band energies, 6 runs (3 atoms, 64 k-points, cell with vacuum): from 10 s (bands at 107 k-points) to 12 s (bands at 96 k-points) on 4 vCPUs (AMD EPYC), summing to 65 s.", "HSE06 single point with band energies, 3 runs (3 atoms): from 11 s (196 k-points, bands at 3 k-points) to 16 s (98 k-points, bands at 5 k-points, cell with vacuum) on 16 vCPUs (AMD EPYC), summing to 38 s.", "r²SCAN+rVV10+SOC single point with band energies (3 atoms, 98 k-points, bands at 12 k-points, cell with vacuum): 13 s on 4 vCPUs (AMD EPYC).", "r²SCAN+rVV10+SOC single point with band energies (3 atoms, 98 k-points, with a search for the band edges over many further k-points, cell with vacuum): 7 s on 16 vCPUs (AMD EPYC).", "Together these used 23 vCPU-minutes."]}}